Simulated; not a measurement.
{"formula": "Na5Er4Si4O16F", "space_group": "I-4", "property": "orbital make-up of the electronic states", "method": {"name": "r²SCAN, with Löwdin's projections of the states", "program": "our DFT code", "known_error": "In our tests on 61 crystals, our DFT code and VASP agreed within 0.05 eV on a centre and 1 point on a share nine times in ten, but another choice of orbitals often changes a share by 10 to 60% of itself, and typically moves a centre by 0.1 eV, or by 0.3 for an early metal's d and 0.7 for a metal's p."}, "notes": ["Our DFT code projects the states on free atoms' orbitals, made orthogonal by Löwdin's method, and our own script averages over energy, so counts and shares are approximate.", "A shell's centre is the mean energy of the middle 80% of its filled states, over all its element's atoms, and its marks are the means around their 10% and 90% points. Its count includes its share of the bonds, so a formally empty shell has one too.", "What a shell has below the lowest energy that is counted, as in the 2s bands of N, O and F, is left out, so its count can be short.", "Energies are from the valence-band top, and states are counted down to −12 eV. A shell may have gaps between its marks, so its centre is a mean and needn't be a level. Weight in a distant band can pull a mark far out, and the centre too.", "The shares of the highest filled and the lowest empty state are means over any states that are degenerate with them. Those within 0.3 eV can differ, since a flatter band nearby can outweigh that state.", "The d shell of Er is wide enough to take in part of the neighbours' states, so its weight in the filled states can be too high.", "The remaining notes are on the crystal's structure and ground state.", "Er is calculated as trivalent, with its 4f electrons held in the core, so their moment and levels are left out. Its PAW file is pslibrary's, regenerated with an added f projector that was set by agreement with VASP.", "The gap in r²SCAN is usually too narrow, but the 4f levels that are left out, above all Pr's and Tb's, can really lie inside a wide gap, and make the real one narrower still."], "caution": "Some of these results are doubtful; see the notes after them.", "structure": {"cell": {"a": 11.449, "c": 5.369}, "sites": [["Na", "2a", 0, 0, 0], ["Na", "8g", 0.0893, 0.3948, 0.4911], ["Er", "8g", 0.1151, 0.8185, 0.4755], ["Si", "8g", 0.1043, 0.2469, 0.9884], ["O", "8g", 0.0331, 0.2057, 0.7409], ["O", "8g", 0.0489, 0.1852, 0.2339], ["O", "8g", 0.1107, 0.3882, 0.016], ["O", "8g", 0.2038, 0.7623, 0.0709], ["F", "2b", 0, 0, 0.5]], "relaxed_in": "r²SCAN", "starting_structure": "a calculated one from the Materials Project"}, "values": {"filled_shells": {"Er 5d": {"electrons_per_atom": 1.2, "centre_eV": -2.79, "lower_mark_eV": -4.9, "upper_mark_eV": -0.8}, "Si 3p": {"electrons_per_atom": 0.9, "centre_eV": -3.6, "lower_mark_eV": -4.4, "upper_mark_eV": -2.3}, "O 2p": {"electrons_per_atom": 5.1, "centre_eV": -1.99, "lower_mark_eV": -4.5, "upper_mark_eV": -0.4}, "F 2p": {"electrons_per_atom": 5.6, "centre_eV": -3.3, "lower_mark_eV": -4.6, "upper_mark_eV": -1.6}}, "shares_within_0.3_eV_of_the_valence_band_top_percent": {"O 2p": 96, "Er 5d": 1, "the rest": 2}, "shares_within_0.3_eV_of_the_conduction_band_bottom_percent": {"Er 5d": 8, "O 2p": 3, "the rest": 89}, "shares_of_the_highest_filled_state_percent": {"O 2p": 96, "Er 5d": 2, "the rest": 1}, "shares_of_the_lowest_empty_state_percent": {"Er 5d": 6, "O 2p": 1, "the rest": 92}}, "ground_state": {"method": "r²SCAN", "program": "our DFT code", "energy_above_hull_meV_per_atom": 3, "magnetic_order_without_4f_moments": "none"}, "notes_on_the_results": {"notes": ["The rest of the states lies in shells that aren't named, such as most elements' outer s, or in no orbital, as between the atoms. At the conduction-band bottom it is so large that the named shells are a poor description. Most metals' empty p shells aren't projected on, so their neighbours' counts and shares take in part of that weight."]}, "run_times": {"this_property": ["Our DFT code, r²SCAN single point with density of states (30 atoms, 5×5×5 k-mesh, 12×12×12 k-mesh for the density of states): 3.0 min on 16 vCPUs (AMD EPYC)."]}}